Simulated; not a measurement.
{"formula": "CeRuSi", "space_group": "P4/nmm", "property": "Mössbauer parameters", "of": {"nucleus": "99Ru"}, "method": {"name": "r²SCAN", "program": "dft", "known_error": "In our tests its isomer shifts missed 11 measured ones by 0.06 mm/s on average, of a range of 1.9."}, "notes": ["The parameters are for atoms at rest. Velocities are for the γ ray of 89.4 keV. The coupling is eQVzz, for the excited level's tabulated quadrupole moment Q of +231 mb (Stone, IAEA, INDC(NDS)-0833, 2021).", "The hyperfine field rests on the calculated magnetic order, leaves out its orbital and dipolar parts, which can be as large, and isn't given as a value. In our tests on two oxides, with parallel spins, it was 0.9 and 2.9 times the measured one.", "The isomer shift is against Ru metal, from the density at the nucleus by a straight line that is fitted to the measured shifts of 11 sites. Four of those are complex ions, which we calculated in salts of our own choice. We haven't compared this nucleus's calculated couplings with measured ones.", "Spin–orbit coupling is left out, which can move the gradients at and beside Ce. In our tests it moved some heavy elements' by next to nothing, and Bi's in Bi₂Se₃ by over half.", "The gradients are those of the magnetic state, whose order, uneven filling of the orbitals or slight distortion can give a site a gradient or an asymmetry that the structure's symmetry forbids.", "The remaining notes are on the crystal's structure and ground state.", "A real form can lie above another if it is made at high pressure or temperature. DFT can also misrank two forms, as r²SCAN puts rutile above anatase, and hcp Co above bcc.", "r²SCAN leaves the 4f electron of trivalent Ce at the Fermi level, which can make an insulator a metal. A partly filled 4f shell has several states in r²SCAN, and a calculation can end in one that is up to 0.1 eV per atom above the lowest.", "r²SCAN can give a metal moments that are too large, or that the real one lacks, and can choose the wrong order."], "caution": "The crystal's structure or ground state is in some doubt; see the notes after the results.", "values": {"sites": {"Ru": {"isomer_shift_mm_per_s": -0.21, "quadrupole_coupling_mm_per_s": 0.33, "Vzz_1e21_V_per_m2": 4.23, "asymmetry": 0, "Vzz_axis": "along c", "contact_hyperfine_field_T": null}}}, "structure": {"origin_choice": 2, "cell": {"a": 4.212, "c": 6.9}, "sites": [["Ce", "2c", 0.25, 0.25, 0.3201], ["Ru", "2a", 0.75, 0.25, 0], ["Si", "2c", 0.25, 0.25, 0.8262]], "relaxed_in": "r²SCAN", "starting_structure": "a measured one from the Crystallography Open Database"}, "ground_state": {"method": "r²SCAN", "program": "dft", "energy_above_hull_meV_per_atom": 9, "magnetic_order": "ferromagnetic", "kind_of_order_is_decided_in_this_method": false}, "notes_on_the_results": {"notes": ["At Ru the calculation gives a contact hyperfine field of +3.6 T, counted as positive along the crystal's net spin moment.", "By Löwdin's projections, Ru's d orbitals hold 7.45 electrons, and dxy + dx²−y² − (dxz + dyz)/2 − dz² is −0.17, with z along the axis of Vzz. These counts move charge from anions to cations, so they compare only between sites with like neighbours, and to about 0.03 electron. A positive imbalance makes Vzz more positive, but uneven p orbitals, which aren't counted, often outweigh it.", "The remaining notes are on the crystal's structure and ground state.", "The crystal lies 9 meV per atom above another structure of this formula, one built by analogy with a form of TbRuSi, in space group Pnma.", "The magnetic order is undecided, since the lowest states are too close to rank with confidence."]}, "run_times": {"this_property": ["r²SCAN single point with electric field gradients, 2 runs (6 atoms, spin-polarised): 51 s (1,452 k-points) and 1.9 min (3,136 k-points) on 16 vCPUs (AMD EPYC).", "r²SCAN single point (6 atoms, 864 k-points, spin-polarised): 2.3 min on 4 vCPUs (AMD EPYC).", "Together these used 53 vCPU-minutes."]}}